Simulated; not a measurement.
{"formula": "SrAu2Zn6", "space_group": "P4/mmm", "property": "Mössbauer parameters", "of": {"nucleus": "197Au"}, "method": {"name": "r²SCAN", "program": "dft", "known_error": "Those of linear gold(I) were 11 to 38% too small, and those of square-planar gold(III) up to 1.9 mm/s off, most of all where the measured one is near zero."}, "notes": ["Spin–orbit coupling is left out, which can move the gradients at and beside Au. In our tests it moved some heavy elements' by next to nothing, and Bi's in Bi₂Se₃ by over half.", "The line was fitted to shifts from −1.47 to +2.45 mm/s, so one outside that range may be further off."], "values": {"sites": {"Au": {"isomer_shift_mm_per_s": null, "quadrupole_splitting_mm_per_s": -1.63, "Vzz_1e21_V_per_m2": -15.4, "asymmetry": 0, "Vzz_axis": "along c (towards a neighbouring Au)"}}}, "structure": {"cell": {"a": 4.203, "c": 9.19}, "sites": [["Sr", "1a", 0, 0, 0], ["Au", "2h", 0.5, 0.5, 0.1512], ["Zn", "1b", 0, 0, 0.5], ["Zn", "1d", 0.5, 0.5, 0.5], ["Zn", "4i", 0, 0.5, 0.3209]], "relaxed_in": "r²SCAN", "starting_structure": "a calculated one from the Alexandria database"}, "ground_state": {"method": "r²SCAN", "program": "dft", "energy_above_hull_meV_per_atom": 72, "magnetic_order": "none"}, "notes_on_the_results": {"notes": ["The parameters are for atoms at rest. Velocities are for the γ ray of 77.3 keV. The splitting has the sign of eQVzz, for the ground level's tabulated quadrupole moment Q of +547 mb (Stone, IAEA, INDC(NDS)-0833, 2021).", "At Au the isomer shift comes out as +4.53 mm/s.", "By Löwdin's projections in the DFT code, Au's d orbitals hold 9.73 electrons, and dxy + dx²−y² − (dxz + dyz)/2 − dz² is +0.01, with z along the axis of Vzz. These counts move charge from anions to cations, so they compare only between sites with like neighbours, and to about 0.03 electron. A positive imbalance makes Vzz more positive, but uneven p orbitals, which aren't counted, often outweigh it.", "The isomer shift is against a source in Pt, from the density at the nucleus by a straight line that is fitted to the measured shifts of 12 sites. It misses those by nearly a fifth of their range, so the shift isn't given as a value."]}, "run_times": {"this_property": ["r²SCAN single point with electric field gradients (9 atoms, 2,352 k-points): 65 s on 4 vCPUs (Intel Xeon).", "r²SCAN single point with electric field gradients on a coarser k-mesh as a check (9 atoms, 1,152 k-points): 60 s on 4 vCPUs (Intel Xeon).", "r²SCAN single point (9 atoms, 576 k-points): 30 s on 4 vCPUs (AMD EPYC).", "Together these used 10 vCPU-minutes."]}}